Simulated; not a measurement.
{"reaction": "[NbOF₄(H₂O)]⁻ + HF ⇌ [NbF₅(OH)]⁻ + H₂O", "what": "Exchange of hydroxide, oxide or water for HF, to give Nb(V) with 5 × fluoride, at a net charge of −1", "ligand": {"name": "fluoride", "as_a_neutral_molecule": "HF", "SMILES_without_its_movable_protons,_and_with_its_donors_numbered": "[F-:1]"}, "about": "An equilibrium in water at 25 °C and infinite dilution, of the sort that decides what wet etches, cleans and polishes dissolve and keep in solution. A complex here has one central atom, and is given in its lowest form found, with whatever number of bound waters that has. Ions and ligands are crossed to fill series, so many of these species would really precipitate, polymerise or react further, or form too slowly to be seen, and none of that is considered.", "series": ["Exchange of hydroxide, oxide or water for HF, to give M(V) with 5 × fluoride, at a net charge of −1", "Exchange of hydroxide, oxide or water for L, with a charge of 0, to give Nb(V) with 5 × L, at a net charge of −1", "Exchange of hydroxide, oxide or water for HF, to give Nb(V) with n × fluoride, at a net charge of −1", "Exchange of hydroxide, oxide or water for HF, to give Nb(V) with 5 × fluoride, at a net charge of q"], "method": {"solvent": "There are two models of the water, both inside a continuum. The fuller one gives each solute 12 explicit outer waters, beyond any that are bound to its centre. The other has no outer waters. The continuum has no hydrogen bonds, and hydrates small or highly charged ions too weakly, so without outer waters a reaction that neutralises charge is often too favourable by many powers of ten.", "structures": "The learned potential OrbMol-v2, with a cheap continuum and corrections from DFT, searched the number of bound waters, the donors, the protons' places, the shape and the conformation. The lowest forms were then relaxed in B3LYP-D4 by PySCF, in C-PCM water with SMD's radii, with def2-SVP on H to F, def2-TZVP on heavier atoms (less the main groups' f functions), and diffuse functions on N, chalcogens and halogens. They were ranked by their free energy in ωB97M-V, the main method, less 8 kJ/mol for each bound water, which is our estimate of its gain from outer waters. The lowest was given outer waters, as were any close second and any likely form with one or two more bound waters, which may last only among outer ones. The lowest of those was then taken, by that method and the potential's vibrations, or by DFT's own where those were in doubt. It's used in every method. The model with no outer waters uses the form from which that cluster was begun, which needn't be its own lowest. Except under its clusters, a species is described below as it is with no outer waters.", "outer_waters": "The learned potential searched about 250 arrangements of the outer waters on that form, and B3LYP-D4 relaxed the whole of the likeliest cluster in which the solute keeps its protons and ligands. Its vibrations are from one-sided differences of DFT's forces, less the potential's estimate of their anharmonic error. A solute X has the chemical potential of X(H₂O)₁₂, less that of (H₂O)₁₂ at a twelfth of the liquid's concentration. One minimum so stands for the liquid's many arrangements. Bound waters may come off as it relaxes, which leaves more than 12 outer ones, and those further ones are subtracted at water's own chemical potential. The solute's conformation isn't searched again among the waters, so it may keep an inner hydrogen bond that they would really open. A free ligand, or an ion with only water's ligands, usually has the mean of two or three independent searches. Any CCSD(T) value with outer waters is ωB97M-V's, plus what CCSD(T) changes in the reaction without them, in which each proton is for this counted as H₃O⁺ less H₂O. There is none if a species has another form among the waters.", "free_energies": "All methods share the terms for nuclear motion: a rigid rotor with B3LYP-D4's unscaled harmonic vibrations, from differences of its forces, with Grimme's free-rotor entropy for modes under about 100 cm⁻¹. Small imaginary wavenumbers, which waters' nearly free turns often give, count as real. The terms include the spin's multiplicity and the symmetry number, which for a complex and its clusters is that of its donors on the nearest ideal polyhedron, halved if it's chiral and its ligand isn't. A linear complex has the whole molecule's, if that is larger. Other forms, conformers and orbital degeneracy aren't counted. Solutes are at 1 mol/L, and water is the pure liquid.", "stand_ins": "So it searched again, with a closed-shell element standing in for the centre, for the forms and outer waters of [NbOF₄(H₂O)]⁻, and for the forms and outer waters of [NbF₅(OH)]⁻. DFT relaxed both results with the real element, and the second was taken if it was clearly lower or a new form.", "energies": "Final energies are single points by PySCF, in the def2-TZVPD basis with density fitting, in SMD's continuum of water at 25 °C, with SMD18's radii for Br and I and at least 2 Å for each metal. Elements past Kr have def2's scalar-relativistic core potentials, and there is no other relativity, no spin–orbit coupling and no counterpoise correction. The second continuum is C-PCM, with 1.2 times the van der Waals radii (1.32 Å for H, and at least 2.4 Å for metals) and no surface tensions. The values in a vacuum are on the same structures. There most ions with two or more negative charges don't bind their last electrons, which only the basis holds in. CCSD(T) is a composite estimate of its basis limit in a vacuum, with ωB97M-V's solvation energy added: Hartree–Fock in quadruple zeta, MP2's correlation extrapolated from triple and quadruple zeta (both by PySCF), and Psi4's DLPNO-CCSD(T) less its local MP2 in triple zeta, with its normal cut-offs, but for a tight one on pairs and looser ones on triples. The bases are jun-cc-pV(n+d)Z for H, B to F and Al to Cl, cc-pwCVnZ for the d block, and aug-cc-pwCVnZ less its highest diffuse shell for the heavier p block, with core potentials from Cu on. The d block's outer cores and the heavier p block's d shells are correlated, and other cores are frozen. On 14 small reactions of ours, the local approximation was 0.014 eV (0.6% of their mean size) from canonical CCSD(T) on average, and at most 0.04 eV (3%), and bound every complex a little too weakly. The local approximation can err more for a metal's oxo ions than for other species. On seven such reactions it was within 0.04 eV of canonical CCSD(T) for four, and off by 1.0, 2.2 and 2.3 powers of ten for the rest, the last being for HMnO₄'s pKa with no outer waters, which it puts at −2.0 against the canonical −4.3 (about 50% off).", "water": "With outer waters, a water molecule's chemical potential is the step from (H₂O)₁₂ to (H₂O)₁₃, by the means of about 16 searches of each. Without them, it's that of one molecule in the continuum, at 55.34 mol/L.", "properties": "Charges, spins and Wiberg's bond orders are of ωB97M-V's orbitals in SMD, in intrinsic atomic orbitals that are built on the free atoms' Hartree–Fock orbitals. The frontier levels are that calculation's too, where the lowest empty one is often a diffuse state, and the dipole is about the centre of mass.", "tests": "Of 464 species that were searched again with twice the starts, 13 came out over 14 kJ/mol lower with outer waters, which is 2.5 powers of ten in a constant, and 13 as much higher. The largest fall was 25 kJ/mol. Of 925 searches of outer waters on ions that had several, 1 ended over 25 kJ/mol above their middle one, or the lower of two. Such a stray is left out, but wouldn't be noticed in a complex with a ligand, which nearly always has only one. In 189 reactions with no outer waters, ωB97M-V/def2-QZVPPD was 2.9 kJ/mol from the main method on average (4.2% of their free energies' mean size). In 189 reactions with no outer waters, ωB97M-V by Psi4 was 0.9 kJ/mol from the main method on average (1.3% of their free energies' mean size).", "runs": "The runs below include those on rival forms, whose warnings needn't apply to the forms that are used."}, "results": [{"model": "with 12 outer waters", "equation": "[NbOF₄(H₂O)]⁻ + HF ⇌ [NbF₅(OH)]⁻ + H₂O", "known_error": "We found too few measured constants of this sort to check it. As a rough guide, this is the check of our binding constants. Against 553 binding constants that were measured, or follow from measured constants, ωB97M-V's values with 12 outer waters were 2.5 powers of ten off on average (50% of their mean size), with a mean error of +1.8.", "scatter": "Independent searches of one solute's outer waters scatter by about 6 kJ/mol, which here is a standard deviation of about 1.5 in the value.", "log₁₀ K of exchange": {"ωB97M-V": -1.5, "PBE0-D3(BJ)": -1.6, "r²SCAN-D4": -0.8}}, {"model": "with no outer waters", "equation": "[NbOF₄(H₂O)]⁻ + HF ⇌ [NbF₅(OH)]⁻ + H₂O", "known_error": "We found too few measured constants of this sort to check it. As a rough guide, this is the check of our binding constants. Against 553 binding constants that were measured, or follow from measured constants, ωB97M-V's values with no outer waters were 9.3 powers of ten off on average (185% of their mean size), with a mean error of +9.3.", "log₁₀ K of exchange": {"ωB97M-V": 2.6, "PBE0-D3(BJ)": 2.7, "r²SCAN-D4": 4.3, "LC-ωPBE-D3(BJ)": 3.4}, "in_another_continuum": {"ωB97M-V in C-PCM": 3.5}}], "free_energy's_parts_kJ_per_mol": {"ωB97M-V energy in a vacuum": -50.4, "ωB97M-V SMD solvation": 27.4, "B3LYP-D4 nuclear motion, with spin and symmetry": 7.9, "total with no outer waters": -15.1, "ωB97M-V change to the model with outer waters": 23.9, "total with 12 outer waters": 8.8}, "species": [{"species": "[NbOF₄(H₂O)]⁻", "spin": "singlet", "coordination_number": 6, "shape": "distorted octahedral", "opposite_each_other": ["F and F", "F and F", "H₂O and O"], "bonds_to_the_centre": [{"donor": "F", "B3LYP-D4_lengths_Å": [1.95, 1.951, 1.952, 1.954], "ωB97M-V_bond_orders": [0.62, 0.62, 0.62, 0.61]}, {"donor": "O", "B3LYP-D4_lengths_Å": [1.733], "ωB97M-V_bond_orders": [1.78]}, {"donor": "H₂O", "B3LYP-D4_lengths_Å": [2.464], "ωB97M-V_bond_orders": [0.16]}], "ωB97M-V_charges_e": {"Nb": 1.97, "F, on average": -0.59, "O": -0.72, "H₂O": 0.1}, "most_positive_proton": {"on": "O", "ωB97M-V_charge_e": 0.429, "B3LYP-D4_bond_length_Å": 0.971}, "ωB97M-V_levels_eV": {"highest filled": -11.468, "lowest empty": 0.815}, "ωB97M-V_dipole_D": 7.27, "ωB97M-V_SMD_solvation_energy_kJ_per_mol": -273.9, "CCSD_T1_diagnostic": 0.02, "B3LYP-D4_zero_point_energy_kJ_per_mol": 90.2, "symmetry_number": 4, "searched": {"relaxations by the learned potential": 528, "constitutions ranked by DFT": 18, "forms that DFT began to relax": 15}, "other_forms": [{"form": "[NbOF₄]⁻", "spin": "singlet", "shape": "square pyramidal", "donors": {"F": 4, "O": 1}, "free_energy_above_it_with_no_outer_waters_kJ_per_mol": {"ωB97M-V": 9.7, "PBE0-D3(BJ)": 3.1, "r²SCAN-D4": 9.9, "LC-ωPBE-D3(BJ)": 5.0}}], "its_clusters_with_outer_waters": [{"hydrogen_bonds_given_to_the_outer_waters": 2, "hydrogen_bonds_taken_from_them": 5, "ωB97M-V_charge_on_them_e": -0.05, "B3LYP-D4_bonds_to_the_centre_Å": {"F": [1.935, 1.953, 1.959, 1.987], "O": [1.739], "H₂O": [2.341]}, "ωB97M-V_chemical_potential_less_that_with_no_outer_waters_kJ_per_mol": 1.7}]}, {"species": "HF", "spin": "singlet", "most_positive_proton": {"on": "F", "ωB97M-V_charge_e": 0.511, "B3LYP-D4_bond_length_Å": 0.936}, "ωB97M-V_most_negative_donor's_charge_e": -0.51, "ωB97M-V_levels_eV": {"highest filled": -14.327, "lowest empty": 2.126}, "ωB97M-V_dipole_D": 2.17, "ωB97M-V_SMD_solvation_energy_kJ_per_mol": -17.9, "CCSD_T1_diagnostic": 0.01, "B3LYP-D4_zero_point_energy_kJ_per_mol": 23.4, "symmetry_number": 1, "searched": {"relaxations by the learned potential": 88, "constitutions ranked by DFT": 1, "forms that DFT began to relax": 1}, "its_clusters_with_outer_waters": [{"hydrogen_bonds_given_to_the_outer_waters": 1, "hydrogen_bonds_taken_from_them": 2, "ωB97M-V_charge_on_them_e": 0.17, "ωB97M-V_chemical_potential_less_that_with_no_outer_waters_kJ_per_mol": -12.1}, {"hydrogen_bonds_given_to_the_outer_waters": 1, "hydrogen_bonds_taken_from_them": 1, "ωB97M-V_charge_on_them_e": 0.16, "ωB97M-V_chemical_potential_less_that_with_no_outer_waters_kJ_per_mol": -9.1}, {"hydrogen_bonds_given_to_the_outer_waters": 1, "hydrogen_bonds_taken_from_them": 2, "ωB97M-V_charge_on_them_e": 0.17, "ωB97M-V_chemical_potential_less_that_with_no_outer_waters_kJ_per_mol": -8.6}]}, {"species": "[NbF₅(OH)]⁻", "spin": "singlet", "coordination_number": 6, "shape": "octahedral", "opposite_each_other": ["F and F", "F and F", "F and OH"], "bonds_to_the_centre": [{"donor": "F", "B3LYP-D4_lengths_Å": [1.933, 1.933, 1.933, 1.933, 1.953], "ωB97M-V_bond_orders": [0.67, 0.67, 0.67, 0.67, 0.61]}, {"donor": "OH", "B3LYP-D4_lengths_Å": [1.862], "ωB97M-V_bond_orders": [1.06]}], "ωB97M-V_charges_e": {"Nb": 2.1, "F, on average": -0.56, "OH": -0.29}, "most_positive_proton": {"on": "O", "ωB97M-V_charge_e": 0.438, "B3LYP-D4_bond_length_Å": 0.966}, "ωB97M-V_levels_eV": {"highest filled": -12.119, "lowest empty": 0.247}, "ωB97M-V_dipole_D": 5.73, "ωB97M-V_SMD_solvation_energy_kJ_per_mol": -233.7, "CCSD_T1_diagnostic": 0.02, "B3LYP-D4_zero_point_energy_kJ_per_mol": 57.4, "symmetry_number": 4, "searched": {"relaxations by the learned potential": 528, "constitutions ranked by DFT": 12, "forms that DFT began to relax": 8}, "B3LYP-D4_harmonic_wavenumbers_cm⁻¹": "73 95 147 166 174 230 241 264 265 315 329 506 519 552 553 594 722 3850", "B3LYP-D4_atoms_Å": "Nb 0.000 0.000 0.000; F 1.764 -0.235 0.756; F -1.676 0.118 -0.956; F -0.483 -1.774 0.597; F 0.710 -0.865 -1.601; F 0.572 1.662 -0.804; O -0.673 0.831 1.525; H -1.015 1.283 2.307", "its_clusters_with_outer_waters": [{"hydrogen_bonds_given_to_the_outer_waters": 1, "hydrogen_bonds_taken_from_them": 5, "ωB97M-V_charge_on_them_e": -0.01, "B3LYP-D4_bonds_to_the_centre_Å": {"F": [1.917, 1.941, 1.948, 1.981, 2.002], "OH": [1.815]}, "ωB97M-V_chemical_potential_less_that_with_no_outer_waters_kJ_per_mol": 6.7}], "the_first_cluster's_B3LYP-D4_atoms_Å": "Nb 0.000 0.000 0.000; F 1.864 -0.650 0.161; F -1.845 0.361 -0.376; F -0.470 -1.345 1.319; F -0.159 -1.448 -1.374; F 0.611 1.096 -1.490; O 0.227 1.342 1.201; H 0.506 2.241 1.687; O 2.807 -3.295 3.346; H 2.169 -2.572 3.553; H 2.722 -3.407 2.372; O 0.516 5.008 0.036; H 0.877 5.908 0.040; H 1.204 4.454 -0.412; O 0.949 3.473 2.256; H 1.929 3.369 2.168; H 0.720 4.139 1.557; O 3.203 -2.971 -3.808; H 2.547 -3.205 -3.106; H 3.523 -2.092 -3.559; O 5.488 -2.834 0.478; H 6.041 -3.629 0.522; H 5.483 -2.472 1.397; O 5.034 -1.780 2.983; H 5.650 -1.750 3.731; H 4.289 -2.380 3.255; O 1.161 -1.058 3.708; H 1.856 -0.484 3.316; H 0.510 -1.163 2.991; O 2.394 3.253 -0.939; H 1.848 2.472 -1.144; H 2.836 3.046 -0.086; O 2.759 -3.269 0.531; H 2.437 -2.350 0.456; H 3.739 -3.188 0.424; O 3.525 2.853 1.618; H 3.576 1.911 1.927; H 4.354 3.275 1.885; O 1.380 -3.682 -1.865; H 1.910 -3.685 -1.035; H 0.786 -2.911 -1.749; O 3.279 0.266 2.352; H 2.893 -0.076 1.522; H 4.001 -0.365 2.580"}], "run_times": ["a search by a learned potential (OrbMol-v2, with a cheap continuum), with single points by B3LYP-D4 in C-PCM water in PySCF, 4 runs (2 to 12 atoms): 18 to 97 s each on 8 vCPUs (AMD EPYC).", "relaxation of the likeliest forms by B3LYP-D4 in C-PCM water, in PySCF, 5 runs (2 to 9 atoms): 16 to 285 s each on 4 vCPUs (AMD EPYC).", "a search by a learned potential (OrbMol-v2, with a cheap continuum), with single points and forces by B3LYP-D4 in C-PCM water in PySCF, 2 runs (11 to 12 atoms): 111 to 122 s each on 8 vCPUs (AMD EPYC, Intel Xeon).", "a search by a learned potential (OrbMol-v2, with a cheap continuum and a closed-shell stand-in for the centre), with single points and forces by B3LYP-D4 in C-PCM water in PySCF, 2 runs (11 to 12 atoms): 86 to 98 s each on 8 vCPUs (AMD EPYC, Intel Xeon).", "vibrations by B3LYP-D4 in C-PCM water, in PySCF, 5 runs (2 to 9 atoms): 5 to 176 s each on 4 vCPUs (AMD EPYC, Intel Xeon).", "def2-TZVPD single points in PySCF, in four functionals in SMD water, and in ωB97M-V also in C-PCM and a vacuum, 9 runs (2 to 9 atoms): 9 to 221 s each on 4 vCPUs (AMD EPYC, Intel Xeon).", "a search for forms with more bound waters by a learned potential (OrbMol-v2, with a cheap continuum), with single points by B3LYP-D4 in C-PCM water in PySCF, 2 runs (11 to 12 atoms): 24 s each on 8 vCPUs (AMD EPYC).", "a search of outer waters by a learned potential (OrbMol-v2, with a cheap continuum), 5 runs (38 to 45 atoms): 374 to 1,410 s each on 32 vCPUs (AMD EPYC, Intel Xeon).", "relaxation with outer waters by B3LYP-D4 in C-PCM water, in PySCF, 7 runs (38 to 45 atoms): 313 to 1,163 s each on 16 vCPUs (AMD EPYC, Intel Xeon).", "a search of outer waters by a learned potential (OrbMol-v2, with a cheap continuum), with a closed-shell stand-in for the centre, 2 runs (44 to 45 atoms): 962 to 979 s each on 32 vCPUs (AMD EPYC).", "vibrations with outer waters by B3LYP-D4 in C-PCM water, in PySCF, 6 runs (38 to 45 atoms): 856 to 1,408 s each on 32 vCPUs (AMD EPYC).", "def2-TZVPD single points in PySCF, in three functionals in SMD water, 2 runs (44 to 45 atoms): 777 to 964 s each on 16 vCPUs (AMD EPYC).", "def2-TZVPD single points in PySCF, in three functionals in SMD water, 3 runs (38 atoms): 551 to 857 s each on 8 vCPUs (AMD EPYC, Intel Xeon).", "relaxation of the likeliest forms by B3LYP-D4 in C-PCM water, in PySCF (11 atoms): 191 s on 8 vCPUs (Intel Xeon)."]}